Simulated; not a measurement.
{"formula": "Hf2NbTe", "space_group": "P4/mmm", "property": "Bader charges", "method": {"name": "r²SCAN, with Bader's analysis of the density", "program": "our DFT code", "known_error": "In our tests on over 100 crystals, our DFT code's and VASP's mean charges of an element differed by 0.01 e in the median, and by about 0.3 e at most, in perchlorates, where our DFT code's match a calculation with all the electrons."}, "notes": ["A Bader charge is not an oxidation state: in a salt it's usually smaller, and in an alloy it also counts how the atoms share the space.", "Our own script averages the atoms' charges, and gives any maximum of the density on a bond between two like atoms of a non-metal or metalloid to those atoms.", "Electrons between the atoms, as in an electride, count as an atom's unless the density has a maximum there.", "The values leave out spin–orbit coupling."], "values": {"mean_charges_e": {"Hf": 0.79, "Nb": -0.34, "Te": -1.24}, "mean_basin_volumes_Å3": {"Hf": 17.5, "Nb": 21.1, "Te": 27.2}}, "structure": {"cell": {"a": 3.658, "c": 6.223}, "sites": [["Hf", "2g", 0, 0, 0.2402], ["Nb", "1c", 0.5, 0.5, 0], ["Te", "1d", 0.5, 0.5, 0.5]], "relaxed_in": "r²SCAN", "starting_structure": "a calculated one from the Alexandria database"}, "ground_state": {"method": "r²SCAN", "program": "our DFT code", "energy_above_hull_meV_per_atom": 94, "magnetic_order": "none"}, "run_times": {"this_property": ["Our DFT code, r²SCAN single point with Bader charges (4 atoms, 2,592 k-points): 24 s on 4 vCPUs (AMD EPYC)."]}}